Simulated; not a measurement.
{"formula": "Ga2SiSe", "space_group": "I-42d", "property": "point defect", "of": {"defect": "N on Se's site"}, "method": {"name": "r²SCAN supercell at one k-point, searched from several starting structures in PBEsol, corrected for its size, and set against HSE06's band edges", "program": "VASP 6.6.1, with our DFT code for the band edges and the permittivity, and pydefect 0.10.1 for the correction", "known_error": "Twenty-four acceptors' levels were 0.26 eV from measured ones on average, and mostly too deep; formation energies were 0.5 eV off for Schottky and Frenkel pairs, nearly all in halides, and a like calculation of neutral oxygen vacancies was 0.8 eV off."}, "notes": ["Charges from +1 to −1 were calculated, in a supercell of 48 atoms whose images lie 10.7 Å apart. There, at one mean-value k-point, away from Γ, VASP relaxed ten defect structures with PBEsol, and then, with r²SCAN, the best at each charge that the defect held. A relaxation stops, often at its first step in the second functional, once it is predicted to gain under 4 meV more in the first or 8 meV in the second, and that gain is counted. One that runs out of steps may have up to 50 meV left. The size correction (after Kumagai and Oba) uses a static permittivity of 14.1 to 14.6 by axis.", "N₂ is taken as no richer than at 1000 K and 1 bar, and all else is at 0 K.", "Only the nearest neighbours are listed, so longer bonds may be left out.", "The remaining notes are on the crystal's structure and ground state.", "The gap in r²SCAN is typically 20 to 30% too narrow, by our tests."], "caution": "Some of these results are doubtful; see the notes after them.", "values": {"host_band_gap_eV": 1.75, "stable_charges": [0, -1], "transition_levels": [{"charges": "0/-1", "above_valence_band_eV": 0.03, "below_conduction_band_eV": 1.72, "kind": "shallow acceptor"}], "formation_energy_with_fermi_level_at_valence_band_top_eV": {"0": 3.32, "-1": 3.35}, "formation_energy_with_fermi_level_in_mid_gap_eV": 2.48, "growth_for_these_energies": {"favours_the_defect": "most", "chemical_potentials_from_elements_at_0_K_eV": {"N": -2.25, "Se": -1.39}, "in_equilibrium_with": ["the phases into which the crystal would decompose, in its place", "elemental Ga", "elemental Si", "solid GaSe from the Materials Project", "solid Si₃N₄ from the Materials Project"]}}, "structure": {"cell": {"a": 5.679, "c": 11.481}, "sites": [["Ga", "8d", 0.2233, 0.25, 0.125], ["Si", "4a", 0, 0, 0], ["Se", "4b", 0, 0, 0.5]], "relaxed_in": "r²SCAN", "starting_structure": "a calculated one from the Alexandria database"}, "ground_state": {"method": "r²SCAN", "program": "our DFT code", "energy_above_hull_meV_per_atom": 37, "magnetic_order": "none"}, "notes_on_the_results": {"notes": ["Aligned by the mean electrostatic potential, HSE06's valence-band top lies 0.19 eV below r²SCAN's, and its conduction-band bottom 0.19 eV above r²SCAN's, whose gap is 1.38 eV with the supercell's settings. Unless it is said below, a deep level stays put while those edges move, so its depth changes by that edge's shift.", "The level (0/−1) is shallow: no deeper state of its hole was found by a search that began in PBEsol, and a hydrogen-like model with a calculated band mass of 0.49 free-electron masses binds it by roughly 0.033 eV.", "At a charge of −1, it has 4 Ga at 2.07 Å, where Se had 4 Ga at 2.56 Å.", "These energies put the crystal 37 meV per atom above its competing phases of other formulas, so it is taken as level with them, which narrows the chemical potentials' range or fixes them.", "With the Fermi level at the valence-band top, the formation energy is 5.51 eV at a charge of +1. By these runs that charge is never stable, and in a larger cell the defect may not keep it."]}, "run_times": {"this_property": ["Our DFT code, r²SCAN single point (8 atoms, 75 k-points): 6 s on 4 vCPUs (AMD EPYC).", "Our DFT code, HSE06 single point with band energies (8 atoms, 75 k-points, bands at 2 k-points): 37 s on 16 vCPUs (AMD EPYC).", "Our DFT code, r²SCAN single point with band energies (8 atoms, 5×5×5 k-mesh, bands at 4 k-points): 9 s on 4 vCPUs (AMD EPYC).", "Our DFT code, r²SCAN DFPT Γ-point phonons, permittivity and Born charges with their ground state (8 atoms, 147 k-points, further k-points of its own for the field's response): 42 s on 16 vCPUs (AMD EPYC).", "pydefect, finite-size charge corrections, 9 runs: 2 to 3 s each on 4 vCPUs (AMD EPYC), summing to 19 s.", "Its runs, timed or not, include those on the perfect crystal, and any on an element, but not those behind its hull of competing phases."]}}